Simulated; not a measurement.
{"material": "amorphous Al₅₆Ca₂₅Ge₁₉ oxide", "family": "silicate glasses and oxynitrides", "design": {"base": "Al", "second": "Ge", "second_percent": 19, "third": "Ca", "third_percent": 25, "fourth": null, "fourth_percent": 0, "nitrogen": 0}, "nominal_atomic_percent": {"Al": 22.67, "Ca": 10.12, "Ge": 7.69, "O": 59.51}, "method": "One cell of this glass, which learned potentials quenched from the melt and DFT then relaxed. One cell's values scatter about the glass's. Springs kept the hot anions from pairing. So fast a quench leaves more disorder than a real glass has, and the composition may really crystallise or unmix. VASP then calculated the cells in r²SCAN+rVV10 at one k-point, without spin. A cell counts as relaxed if no force is over 0.15 eV/Å. A learned potential proposes how the ions follow a strain or a field, and directions in which it slides are pinned. That can leave one cell's modulus a fifth too high. The moduli are Voigt's averages, an upper bound. Neighbours are counted within 1.32 times the cation's usual distance to its three nearest anions, and their means are over the cations. The mean bond length averages each kind of bond's median. The formation energy is from the elements' crystals and molecules, whose runs had their own cutoff and k-meshes, with no correction. The electrons' responses are plain r²SCAN's. The spectrum is of independent electrons on a finer mesh, with the empty bands raised by HSE06's shift. Tauc's line is fitted where α is 30,000 to 200,000 per cm, and no gap is given where it ends well below the cells' lowest transitions. The index is at 633 nm, from ε∞ in a finite field, with that spectrum's dispersion.", "check_against_measurements": {"summary": "Against measurements on dense films and bulk glasses of oxides and oxynitrides, this method's mean error, and its root-mean-square error in a change, were: density 1% low and 5% (45 cases); Young's modulus 18% low and 21% (29 cases); index 1% high and 3% (34 cases); dielectric constant κ 3% low and 37% (76 cases); Tauc gap 13% low and 23% (31 cases, and 1 with no value). Over amorphous materials of all sorts, they were 1% high and 2% for 50 bond lengths, and 1% high and 13% for 53 coordination numbers. No formation energy or thermal conductivity was compared.", "properties": {"density": {"bar": "met", "least_change_taken_as_resolved": "12%"}, "Young's modulus": {"bar": "missed, with an error in a change of 21% (23% among films), against a bar of 11% and 64% for predicting no change", "least_change_taken_as_resolved": "26%"}, "refractive index": {"bar": "missed, with an error in a change of 4.1% among films, against a bar of 3.5% and 19% for predicting no change", "least_change_taken_as_resolved": "7%"}, "dielectric constant κ": {"bar": "missed, with an error in a change of 37% (45% among films), against a bar of 15% and 90% for predicting no change", "least_change_taken_as_resolved": "57%"}, "Tauc gap": {"bar": "missed, with an error in a change of 23%, against a bar of 9% and 39% for predicting no change", "least_change_taken_as_resolved": "26%"}, "mean bond length": {"bar": "missed, with an error in a change of 2.7% among films, against a bar of 2% and 22% for predicting no change", "least_change_taken_as_resolved": "4%"}, "mean coordination number": {"bar": "missed, with an error in a change of 13% (15% among films), against a bar of 10% and 69% for predicting no change", "least_change_taken_as_resolved": "17%"}}}, "atoms_in_the_cell": {"Al": 22, "Ca": 10, "Ge": 8, "O": 59}, "density_g_per_cm3": 3.117, "youngs_modulus_gpa": 81.924, "mean_coordination": 4.775, "mean_bond_length_angstrom": 2.0, "formation_energy_ev_per_atom": -2.912, "static_dielectric_constant": 7.794, "refractive_index": 1.651, "tauc_gap_ev": 5.385, "bulk_modulus_gpa": 66.016, "shear_modulus_gpa": 31.676, "electronic_dielectric_constant": 2.679, "hse06_gap_between_levels_at_gamma_ev": 5.242, "failures": [], "structure_from_the_learned_potential": {"cubic_cell_side_angstrom": 11.036, "positions_angstrom": {"Al": [[7.02, 4.184, 0.122], [5.476, 2.345, 4.279], [9.835, 10.753, 1.23], [2.833, 4.926, 7.577], [8.905, 6.062, 0.408], [8.963, 6.295, 8.381], [2.125, 0.081, 0.656], [1.573, 10.347, 8.888], [7.32, 1.432, 9.02], [6.562, 7.383, 1.451], [10.467, 8.011, 5.787], [10.718, 10.995, 5.842], [10.634, 1.436, 8.546], [7.886, 2.295, 2.463], [7.611, 9.791, 10.6], [9.336, 7.794, 2.906], [10.962, 4.354, 7.099], [5.137, 9.297, 5.918], [9.179, 3.578, 9.628], [6.105, 7.372, 3.972], [2.078, 2.307, 8.342], [0.747, 7.265, 8.151]], "Ca": [[4.726, 10.112, 8.955], [5.358, 1.746, 0.085], [7.246, 10.346, 2.99], [3.387, 4.049, 1.719], [2.112, 1.997, 5.051], [0.514, 5.57, 3.183], [10.872, 8.292, 0.031], [3.084, 8.031, 2.813], [9.409, 9.661, 8.234], [10.827, 2.671, 1.153]], "Ge": [[2.226, 9.483, 6.076], [3.961, 0.46, 2.444], [1.64, 6.051, 0.272], [4.518, 5.69, 9.903], [6.333, 7.604, 8.494], [10.315, 2.969, 4.32], [4.03, 5.122, 4.589], [4.858, 1.496, 7.005]], "O": [[1.37, 1.058, 9.333], [10.36, 2.421, 9.972], [0.434, 0.287, 0.977], [9.715, 9.572, 5.855], [9.181, 6.953, 9.979], [5.245, 10.883, 6.607], [10.05, 7.248, 7.377], [1.333, 10.72, 5.208], [3.969, 6.023, 8.299], [4.025, 1.252, 4.002], [0.08, 0.008, 7.576], [3.18, 1.57, 1.162], [3.395, 5.863, 0.215], [5.3, 4.274, 10.577], [8.834, 1.031, 1.72], [0.82, 3.045, 3.444], [10.341, 7.272, 4.252], [3.16, 4.373, 5.925], [5.524, 1.499, 8.623], [2.811, 5.728, 3.461], [0.523, 2.727, 7.484], [10.468, 4.336, 5.421], [9.188, 3.372, 3.044], [9.609, 4.638, 8.261], [7.318, 6.351, 7.873], [9.897, 6.715, 1.632], [6.841, 0.279, 10.273], [8.993, 4.353, 0.146], [5.512, 7.189, 10.025], [5.222, 8.394, 7.433], [7.621, 7.351, 3.035], [3.106, 1.627, 7.072], [2.802, 3.744, 8.862], [1.447, 7.366, 1.41], [0.916, 6.503, 9.811], [6.737, 3.025, 1.371], [1.144, 8.103, 6.394], [6.267, 8.966, 4.667], [1.169, 5.604, 7.394], [2.768, 10.251, 2.157], [1.174, 4.567, 1.072], [7.164, 5.92, 0.693], [5.151, 7.375, 2.456], [9.358, 10.021, 10.686], [6.926, 1.597, 3.728], [5.565, 2.655, 5.98], [9.544, 9.452, 2.386], [7.491, 3.085, 9.665], [0.547, 8.886, 8.971], [2.782, 9.932, 7.659], [7.032, 8.936, 0.915], [5.494, 0.162, 1.769], [4.722, 3.806, 3.589], [2.74, 10.225, 10.309], [3.565, 8.974, 5.099], [5.287, 6.24, 5.013], [7.272, 9.028, 9.008], [8.837, 1.044, 8.256], [10.212, 1.435, 5.111]]}}, "structure_relaxed_by_dft": {"cubic_cell_side_angstrom": 11.031, "positions_angstrom": {"Al": [[7.016, 4.178, 0.125], [5.483, 2.359, 4.284], [9.839, 10.745, 1.24], [2.83, 4.929, 7.572], [8.894, 6.061, 0.399], [8.952, 6.291, 8.367], [2.128, 0.072, 0.665], [1.561, 10.344, 8.88], [7.315, 1.43, 9.02], [6.557, 7.383, 1.456], [10.469, 7.992, 5.78], [10.709, 10.99, 5.831], [10.628, 1.436, 8.535], [7.887, 2.294, 2.468], [7.611, 9.787, 10.596], [9.34, 7.782, 2.905], [10.954, 4.358, 7.094], [5.138, 9.304, 5.908], [9.175, 3.574, 9.617], [6.109, 7.374, 3.979], [2.076, 2.311, 8.346], [0.747, 7.264, 8.144]], "Ca": [[4.701, 10.104, 8.946], [5.356, 1.737, 0.089], [7.259, 10.353, 2.995], [3.363, 4.034, 1.731], [2.107, 2.001, 5.058], [0.508, 5.557, 3.174], [10.861, 8.287, 0.03], [3.074, 8.023, 2.798], [9.397, 9.66, 8.217], [10.836, 2.658, 1.143]], "Ge": [[2.226, 9.484, 6.067], [3.964, 0.457, 2.462], [1.638, 6.045, 0.267], [4.513, 5.677, 9.897], [6.32, 7.602, 8.487], [10.31, 2.971, 4.317], [4.024, 5.126, 4.589], [4.86, 1.507, 7.007]], "O": [[1.366, 1.059, 9.323], [10.356, 2.417, 9.967], [0.438, 0.291, 0.987], [9.719, 9.557, 5.843], [9.17, 6.951, 9.964], [5.246, 10.889, 6.6], [10.047, 7.238, 7.368], [1.331, 10.725, 5.198], [3.97, 6.026, 8.287], [4.027, 1.263, 4.02], [0.083, 0.007, 7.566], [3.179, 1.563, 1.17], [3.396, 5.856, 0.22], [5.301, 4.261, 10.567], [8.828, 1.015, 1.742], [0.828, 3.039, 3.442], [10.349, 7.256, 4.241], [3.148, 4.368, 5.922], [5.521, 1.492, 8.63], [2.802, 5.726, 3.457], [0.526, 2.731, 7.477], [10.459, 4.341, 5.417], [9.192, 3.374, 3.03], [9.601, 4.635, 8.252], [7.305, 6.343, 7.859], [9.889, 6.711, 1.62], [6.85, 0.284, 10.282], [8.979, 4.354, 0.136], [5.503, 7.185, 10.021], [5.214, 8.399, 7.419], [7.624, 7.343, 3.041], [3.105, 1.633, 7.079], [2.791, 3.755, 8.867], [1.442, 7.365, 1.405], [0.917, 6.506, 9.8], [6.742, 3.004, 1.365], [1.149, 8.094, 6.388], [6.276, 8.975, 4.663], [1.167, 5.603, 7.392], [2.774, 10.239, 2.162], [1.168, 4.558, 1.071], [7.153, 5.915, 0.701], [5.152, 7.38, 2.466], [9.358, 10.023, 10.687], [6.934, 1.604, 3.743], [5.571, 2.674, 5.987], [9.558, 9.434, 2.382], [7.487, 3.082, 9.657], [0.536, 8.883, 8.964], [2.778, 9.927, 7.657], [7.038, 8.931, 0.917], [5.499, 0.158, 1.785], [4.724, 3.811, 3.585], [2.733, 10.216, 10.304], [3.571, 8.982, 5.085], [5.285, 6.245, 5.021], [7.267, 9.025, 9.006], [8.833, 1.04, 8.251], [10.193, 1.434, 5.105]]}}, "run_times": ["melt and quench on the learned potential PET-MAD-S 1.6 (with VASP's single points, to correct its pressure), 6 runs (96 to 104 atoms): 5,632 to 10,780 s each on 4 vCPUs (AMD EPYC).", "r²SCAN+rVV10 relaxation in VASP, 6 runs (96 to 104 atoms): 304 to 1,564 s each on 16 vCPUs (AMD EPYC, Intel Xeon).", "r²SCAN response to a field in VASP, 4 runs (96 to 104 atoms): 611 to 1,290 s each on 16 vCPUs (Intel Xeon).", "r²SCAN+rVV10 force constants in VASP, 4 runs (96 to 104 atoms): 527 to 1,431 s each on 16 vCPUs (AMD EPYC, Intel Xeon).", "r²SCAN+rVV10 elastic constants in VASP, 6 runs (96 to 104 atoms): 1,141 to 2,196 s each on 16 vCPUs (AMD EPYC, Intel Xeon).", "HSE06 levels in VASP, 4 runs (96 to 104 atoms): 120 to 244 s each on 16 vCPUs (AMD EPYC, Intel Xeon).", "r²SCAN optical spectrum in VASP, 4 runs (96 to 104 atoms): 581 to 606 s each on 16 vCPUs (AMD EPYC, Intel Xeon)."]}